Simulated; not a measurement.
{"formula": "Ca2CeZrAs4", "space_group": "P2/m", "property": "spin–orbit splittings at the band edges", "method": {"name": "r²SCAN with spin–orbit coupling", "program": "dft", "known_error": "In our tests on 11 semiconductors with no atom heavier than tellurium, r²SCAN's split-off energies were typically 5% under the measured ones (in Carrier and Wei, arXiv:cond-mat/0403409), while its gaps are usually too narrow, and its spin splittings have had only one test against measurement (Sakano et al., arXiv:1205.3005)."}, "notes": ["The bands, and so the gap, were made self-consistent with spin–orbit coupling, with no atom moved.", "The crystal has an inversion, which with time reversal keeps every level twofold, so no band's spins are split.", "The remaining notes are on the crystal's structure and ground state.", "r²SCAN leaves the 4f electron of trivalent Ce at the Fermi level, which can make an insulator a metal. A partly filled 4f shell has several states in r²SCAN, and a calculation can end in one that is up to 0.1 eV per atom above the lowest."], "caution": "The crystal's structure or ground state is in some doubt; see the notes after the results.", "values": {"r²SCAN_gap_without_the_coupling_eV": 0.28, "r²SCAN_gap_with_the_coupling_eV": 0.25, "valence_top_at": "Γ", "conduction_bottom_at": "Γ", "valence_split_off_energy_eV": 0.095, "valence_spin_splitting_meV": 0, "valence_spin_splitting_coefficient_α_eV_Å": 0, "conduction_spin_splitting_meV": 0, "conduction_spin_splitting_coefficient_α_eV_Å": 0}, "structure": {"cell": {"a": 7.114, "b": 4.108, "c": 7.194, "beta": 109.05}, "sites": [["Ca", "1a", 0, 0, 0], ["Ca", "1e", 0.5, 0.5, 0], ["Ce", "1f", 0, 0.5, 0.5], ["Zr", "1g", 0.5, 0, 0.5], ["As", "2m", 0.2556, 0, 0.7316], ["As", "2n", 0.2674, 0.5, 0.2728]], "relaxed_in": "r²SCAN", "starting_structure": "a calculated one from the Alexandria database"}, "ground_state": {"method": "r²SCAN", "program": "dft", "energy_above_hull_meV_per_atom": 13, "magnetic_order": "none"}, "notes_on_the_results": {"notes": ["Without the coupling, the valence edge at Γ has three levels within 114 meV. With it, the second pair of levels there lies 48 meV lower than the first, and the third 166 meV lower. That fits one threefold level which the crystal field has split, with a split-off energy of 95 meV, though the levels' orbitals weren't examined.", "Without the coupling, the conduction edge isn't a threefold level that lies clear of the other bands, so it gets no split-off energy.", "The remaining notes are on the crystal's structure and ground state.", "In r²SCAN, a gap as narrow as this crystal's is often half the real one, or less.", "Its Ce comes out tetravalent, with no moment, which is doubtful in a compound without N, O, F or Cl: in our tests Ce was trivalent in all 30 such compounds that had a gap and a measured structure, though most of their formulas ask for that. So the real crystal, if it exists, may have moments on Ce, and then a narrower gap or none, whatever the method's usual error."]}, "run_times": {"this_property": ["r²SCAN+SOC single point with band energies (8 atoms, 80 k-points, with a search for the band edges over many further k-points): 10 s on 16 vCPUs (AMD EPYC)."]}}